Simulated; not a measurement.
{"formula": "Ba2Ag5BiS6", "space_group": "C2/m", "property": "refractive index and optical absorption", "method": {"name": "r²SCAN with spin–orbit coupling, by independent particles, with the shift that would give HSE06's gap without the coupling, and without excitons, local fields or phonons", "program": "dft", "known_error": "In our tests it missed 15 measured gaps of compounds of Tl, Pb or Bi by 0.4 eV on average, mostly too low, and eight refractive indices were 4% too high."}, "notes": ["Each transition is smeared by 0.1 eV, which limits how well an onset is placed.", "The remaining notes are on the crystal's structure and ground state.", "r²SCAN puts Cu's and Ag's filled d levels too high, so such a compound's gap is typically 0.6 to 1.1 eV too narrow, and can close.", "With spin–orbit coupling a gap in r²SCAN is usually too narrow, so it needn't be nearer the real one than the gap without."], "caution": "Some of these results are doubtful; see the notes after them.", "structure": {"cell": {"a": 13.857, "b": 4.235, "c": 11.358, "beta": 95.27}, "sites": [["Ag", "2a", 0, 0, 0], ["Ag", "4i", 0.018, 0, 0.2483], ["Ag", "4i", 0.3549, 0, 0.0381], ["Ba", "4i", 0.2535, 0, 0.7053], ["Bi", "2d", 0, 0.5, 0.5], ["S", "4i", 0.1305, 0, 0.4508], ["S", "4i", 0.1597, 0, 0.1002], ["S", "4i", 0.4131, 0, 0.2628]], "relaxed_in": "r²SCAN", "starting_structure": "a guess, made by putting other elements into another crystal's structure, and relaxing or resizing it with learned potentials"}, "values": {"refractive_index_at_long_wavelengths": 2.77, "electronic_permittivity": 7.68, "refractive_index_at_589_nm": 3.25, "refractive_index_at_589_nm_by_polarisation": {"at 24° from a": 3.03, "along b": 3.1, "at 29° from c": 3.59}, "birefringence_at_long_wavelengths": 0.217, "birefringence_at_589_nm": 0.559, "abbe_number": null, "onset_of_direct_absorption_at_1_per_μm_eV": 1.79, "onset_above_band_gap_eV": 0.26, "onset_of_direct_absorption_at_10_per_μm_eV": 2.45, "direct_absorption_at_589_nm_per_μm": 3.9, "efficiency_of_an_ideal_solar_cell_0.5_μm_thick_by_direct_absorption_percent": 22.7}, "ground_state": {"method": "r²SCAN", "program": "dft", "energy_above_hull_meV_per_atom": 0, "magnetic_order": "none"}, "notes_on_the_results": {"notes": ["Every transition is moved up by 0.56 eV, which without the coupling would make the least direct gap 2.23 eV, as in HSE06. The coupling narrows r²SCAN's least direct gap by 0.56 eV, to 1.11 eV, which the shift makes 1.67 eV. It narrows r²SCAN's band gap by 0.53 eV, and the same change turns the 2.05 eV in HSE06 into 1.52 eV.", "Some polarisation reaches 1 per μm at 1.75 eV, and at 1.85 eV all of them do, a spread of 0.10 eV. The first polarisation lies along b and the last at 15° from a, 90° apart.", "Up to 9 eV, the mean ε₂, smoothed by 0.1 eV, has peaks of 7.0 at 3.6 eV and 10 at 5.0 eV.", "Light of 589 nm lies above the direct gap, so the index there is the real part of a complex one, which we haven't tested and which can change fast with the wavelength. The mean index rises by 0.2861 from 656 to 486 nm, for an Abbe number of 7.9, which doesn't count, since the crystal absorbs at or near those wavelengths.", "Sunlight (AM1.5G) offers 28.3 mA/cm² above the band gap of 1.52 eV, of which a film 500 nm thick on a mirror, with no reflection at its front, absorbs 20.3 by direct transitions. With only the radiative loss of a perfect absorber with that gap, a film's efficiency would be 22.7%.", "Without the coupling, by the same functional and shift, absorption would reach 1 per μm at 2.43 eV, which is 0.38 eV above its band gap of 2.05 eV; the spread between polarisations would be 0.30 eV; the index at 589 nm would be 3.02; a film's efficiency would be 12.8%."]}, "run_times": {"this_property": ["r²SCAN single point (14 atoms, 36 k-points): 14 s on 4 vCPUs (AMD EPYC).", "HSE06 single point with band energies (14 atoms, 36 k-points, bands at 5 k-points): 29 s on 16 vCPUs (AMD EPYC).", "r²SCAN+SOC single point with band energies (14 atoms, 36 k-points, with a search for the band edges over many further k-points): 16 s on 16 vCPUs (AMD EPYC).", "r²SCAN+SOC single point with independent-particle optics (14 atoms, 96 k-points, 768-point k-mesh for the optics, 310 bands): 7.9 min on 16 vCPUs (AMD EPYC).", "r²SCAN single point with independent-particle optics (14 atoms, 96 k-points, 768-point k-mesh for the optics, 155 bands): 62 s on 16 vCPUs (AMD EPYC).", "r²SCAN single point with independent-particle optics (14 atoms, 60 k-points, 155 bands, k·p interpolation between the k-points): 1.8 min on 4 vCPUs (AMD EPYC).", "Together these used 2.7 vCPU-hours."]}}